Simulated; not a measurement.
{"formula": "GdPdIn", "space_group": "P-62m", "property": "plasma frequency and Fermi velocity", "method": {"name": "r²SCAN", "program": "The DFT code and BoltzTraP2 26.3.1", "known_error": "In our tests on 28 metals, its plasma frequencies missed the measured ones by 13% in the median and were mostly too high, most of all in the magnets Fe and FeSn, at 1.7 and 2.6 times the measured."}, "notes": ["BoltzTraP2 interpolated the bands from 247 irreducible k-points. The sums over the Fermi surface are at 300 K, without spin–orbit coupling. The plasma frequency is Drude's, unscreened. All electrons are taken to have one mean free path λ, which isn't calculated. Correlations that make electrons heavier are left out.", "These are the figures of the magnetic order that is given, and can change much with that order.", "The remaining notes are on the crystal's structure and ground state.", "r²SCAN can choose the wrong magnetic order in a metal."], "values": {"plasma_frequency_eV": 3.77, "rms_fermi_velocity_1e5_m_per_s": 4.84, "resistivity_times_mean_free_path_1e-16_ohm_m2": 18.3, "lowest_plasma_frequency_eV": 3.2, "highest_plasma_frequency_eV": 4.7, "resistivity_times_mean_free_path_along_best_axis_1e-16_ohm_m2": 11.7, "resistivity_times_mean_free_path_along_worst_axis_1e-16_ohm_m2": 25.6, "spin_polarisation_of_current_percent": -4}, "structure": {"cell": {"a": 7.685, "c": 3.906}, "sites": [["Gd", "3f", 0.4095, 0, 0], ["Pd", "1a", 0, 0, 0], ["Pd", "2d", "1/3", "2/3", 0.5], ["In", "3g", 0.7441, 0, 0.5]], "relaxed_in": "r²SCAN", "starting_structure": "a calculated one from the Materials Project"}, "ground_state": {"method": "r²SCAN", "program": "dft", "energy_above_hull_meV_per_atom": 0, "magnetic_order": "ferromagnetic"}, "notes_on_the_results": {"notes": ["The plasma frequency is 3.20 eV in the ab plane and 4.70 along c, with a root mean square of 3.77.", "The resistivity times λ is 25.6 × 10⁻¹⁶ Ω m² in the ab plane and 11.7 along c, with a harmonic mean of 18.3.", "The mean plasma frequency is 2.61 eV for the majority spin and 2.72 eV for the minority spin, which add in squares. In these sums the two spins have 0.24 and 0.28 states per eV and atom, with root-mean-square velocities of 4.95 and 4.74 × 10⁵ m/s. With one relaxation time, the current's spin polarisation is 4%, in favour of the minority spin."]}, "run_times": {"this_property": ["r²SCAN single point with band energies, 5 runs (9 atoms, 637 k-points, spin-polarised): from 25 s (bands at 49 k-points) to 61 s (bands at 320 k-points) on 16 vCPUs (AMD EPYC), summing to 4.1 min.", "BoltzTraP2, band interpolation and Boltzmann transport, 3 runs (9 atoms, 12 bands): from 10 s (108 irreducible k-points) to 13 s (49 irreducible k-points) on 4 vCPUs (AMD EPYC), summing to 35 s.", "Together these used 68 vCPU-minutes."]}}